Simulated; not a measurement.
{"formula": "CrSi2", "space_group": "P6_222", "property": "relaxed structure and ground state", "method": {"name": "r²SCAN", "program": "ABINIT 10.8.3", "in_general": "The crystal is relaxed with density functional theory in ABINIT, a plane-wave PAW code, using r²SCAN, a meta-GGA functional, with spin. DFT starts from a learned potential's guess (PET-MAD or PET-OMat) where that lies near the starting structure, and from the starting structure too where the guess goes far. A few collinear magnetic orders are tried wherever a moment survives, and the relaxation keeps the starting symmetry unless such an order lowers it. All this is at 0 K, for perfectly ordered crystals, without zero-point energy, spin–orbit coupling, a Hubbard U or long-range dispersion forces. ABINIT's PAW files are the JTH set, which was made with PBE.", "caveats": ["r²SCAN puts the magnetic metals Cr, Fe and Co too low in energy beside many of their compounds, so one that has been made can seem unstable, most of all where that element is among its competing phases. In our tests, the formation energies of CoSb, Co₂P, Zr₂Co, HfCo₂, FeGe, FeSi and Cr₃Si lay about 0.1 to 0.2 eV per atom above measured ones, but those of Pt's alloys with Cr or Fe (CrPt₃, FePt, FePt₃ and Fe₃Pt) lay about as far below."]}, "notes": ["r²SCAN puts the magnetic metals Cr, Fe and Co too low in energy beside many of their compounds, so one that has been made can seem unstable, most of all where that element is among its competing phases. In our tests, the formation energies of CoSb, Co₂P, Zr₂Co, HfCo₂, FeGe, FeSi and Cr₃Si lay about 0.1 to 0.2 eV per atom above measured ones, but those of Pt's alloys with Cr or Fe (CrPt₃, FePt, FePt₃ and Fe₃Pt) lay about as far below."], "structure": {"cell": {"a": 4.362, "c": 6.31}, "sites": [["Cr", "3c", 0.5, 0, 0], ["Si", "6i", 0.1662, 0.3324, 0]], "relaxed_in": "r²SCAN", "starting_structure": "a measured one from the Crystallography Open Database", "before_relaxation": {"space_group": "P6_222", "cell": {"a": 4.422, "c": 6.351}, "sites": [["Cr", "3c", 0.5, 0, 0], ["Si", "6i", 0.1667, 0.3334, 0]]}}, "values": {"volume_Å3_per_atom": 11.55, "density_g_per_cm3": 5.18, "formation_energy_eV_per_atom": -0.249, "band_gap_eV": 0.57, "least_direct_gap_eV": 0.79, "magnetic_order": "none"}, "measured": ["Measured at an unlisted temperature: a = 4.422 Å and c = 6.351 Å (Arkiv foer Kemi, Mineralogi och Geologi, A 11, 1, 1934; COD 1010033). Cells that old were often given in kX units, and so may be 0.2% too short. The relaxed volume is 3.3% smaller. In the measured cell, the relaxed fractional coordinates put every atom within 0.01 Å of its measured place."], "notes_on_the_results": {"notes": ["Relaxed CrSi₂: space group P6_222, 9 atoms in the primitive cell, 11.55 Å³ per atom, 5.18 g/cm³", "Neighbours: Cr has 10 Si (4 at 2.45 and 6 at 2.52 Å) and 4 Cr at 3.03 Å. Si has 5 Si (2 at 2.45, 1 at 2.51 and 2 at 2.52 Å) and 5 Cr (2 at 2.45 and 3 at 2.52 Å).", "Formation energy: −0.249 eV per atom, from antiferromagnetic bcc Cr (space group Im-3m) and Si (space group Fd-3m).", "Magnetism: no moments survive from a start with parallel spins.", "Band gap (r²SCAN): 0.57 eV, indirect, from L to M. The least direct gap is 0.79 eV, at L."]}, "run_times": {"this_calculation": ["ABINIT, r²SCAN single point, 3 runs (9 atoms): from 85 s (245 k-points) to 2.0 min (288 k-points) on 16 vCPUs (AMD EPYC), summing to 5.0 min.", "The learned potential PET-OMat, finite-difference Hessian to precondition DFT's relaxation (9 atoms): 10 s on 4 vCPUs (AMD EPYC).", "ABINIT, r²SCAN relaxation (9 atoms, 108 k-points, 2 steps): 2.0 min on 16 vCPUs (AMD EPYC).", "ABINIT, r²SCAN single point with band energies (9 atoms, 245 k-points, bands at 140 k-points): 3.4 min on 16 vCPUs (AMD EPYC).", "Together these used 2.8 vCPU-hours."]}}